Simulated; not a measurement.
{"formula": "C12H14O2S", "space_group": "P-1", "property": "refractive index and optical absorption", "method": {"name": "r²SCAN+rVV10 by independent particles, moved to HSE06's gap, without excitons, local fields, phonons or spin–orbit coupling", "program": "dft", "known_error": "In our tests on three crystals of molecules or rare-gas atoms the refractive index was 6 to 9% too high, partly because their relaxed cells are denser than the measured ones."}, "notes": ["Local fields, which are strong in a molecule or a molecular ion, would lower the index most along its bonds, and can halve the birefringence, though they hardly changed a carbonate's.", "The onsets rest on HSE06's gap, which is too narrow in such crystals, and leave out excitons, which lower a real edge and so take back much of that error, or reverse it. In our two tests, that gap lay 0.3 and 0.4 eV above the measured edge of absorption.", "Coordinates of k are in the reciprocal axes of the conventional cell.", "The remaining notes are on the crystal's structure and ground state.", "In a crystal of molecules, the gap in r²SCAN+rVV10 was typically 35 to 45% narrower than by G₀W₀ in our tests."], "values": {"refractive_index_at_long_wavelengths": 1.78, "electronic_permittivity": 3.18, "refractive_index_at_589_nm": 1.83, "refractive_index_at_589_nm_by_polarisation": {"at 30° from a": 1.62, "at 21° from c": 1.88, "at 58° from b": 1.97}, "birefringence_at_long_wavelengths": 0.295, "birefringence_at_589_nm": 0.346, "abbe_number": 23, "onset_of_direct_absorption_at_1_per_μm_eV": 4.5, "onset_above_band_gap_eV": 0.09, "onset_of_direct_absorption_at_10_per_μm_eV": 4.5, "direct_absorption_at_589_nm_per_μm": 0, "efficiency_of_an_ideal_solar_cell_0.5_μm_thick_by_direct_absorption_percent": 0.0}, "structure": {"cell": {"a": 7.868, "b": 8.568, "c": 8.653, "alpha": 97.72, "beta": 108.37, "gamma": 106.48}, "sites": [["C", "2i", 0.0092, 0.295, -0.0013], ["C", "2i", 0.0202, 0.832, 0.7728], ["C", "2i", 0.0749, 0.2978, 0.1701], ["C", "2i", 0.1493, 0.8342, 0.1193], ["C", "2i", 0.1793, 0.9632, 0.8889], ["C", "2i", 0.1976, 0.5501, 0.4161], ["C", "2i", 0.2386, 0.9608, 0.0587], ["C", "2i", 0.2463, 0.4421, 0.2925], ["C", "2i", 0.3126, 0.1164, 0.884], ["C", "2i", 0.3098, 0.0449, 0.5671], ["C", "2i", 0.3991, 0.6477, 0.8794], ["C", "2i", 0.437, 0.1941, 0.0453], ["H", "2i", 0.0294, 0.1714, 0.3601], ["H", "2i", 0.085, 0.3957, 0.9555], ["H", "2i", 0.0865, 0.5969, 0.3506], ["H", "2i", 0.1467, 0.4776, 0.4971], ["H", "2i", 0.1951, 0.8358, 0.2515], ["H", "2i", 0.1696, 0.9462, 0.5201], ["H", "2i", 0.2667, 0.6716, 0.8222], ["H", "2i", 0.3121, 0.52, 0.2222], ["H", "2i", 0.3237, 0.6584, 0.4966], ["H", "2i", 0.3332, 0.0985, 0.4649], ["H", "2i", 0.3536, 0.3934, 0.3633], ["H", "2i", 0.3843, 0.5802, 0.9752], ["H", "2i", 0.4233, -0.0019, 0.6255], ["H", "2i", 0.4173, 0.5681, 0.7807], ["O", "2i", 0.131, 0.2422, 0.6476], ["O", "2i", 0.3949, 0.1013, 0.1535], ["S", "2i", 0.3174, 0.2144, 0.7196]], "relaxed_in": "r²SCAN+rVV10", "starting_structure": "a measured one from the Crystallography Open Database"}, "ground_state": {"method": "r²SCAN+rVV10", "program": "dft", "energy_above_hull_meV_per_atom": 175, "magnetic_order": "none"}, "notes_on_the_results": {"notes": ["Every transition is moved up by 0.75 eV, which makes the least direct gap 4.50 eV, as in HSE06. The band gap in HSE06 is 4.41 eV, and without phonons nothing is absorbed between the two.", "The transition across r²SCAN+rVV10's least direct gap, at a point near k = (0.33, 0.22, 0.17), is allowed: its Kane energy 2|p|²/m is 1.37 eV, as a mean over polarisations.", "Some polarisation reaches 1 per μm at 4.50 eV, and at 4.66 eV all of them do, a spread of 0.17 eV. The first polarisation lies at 54° from a and the last at 34° from b, 89° apart.", "Up to 11 eV, the mean ε₂, smoothed by 0.1 eV, has peaks of 3.6 at 4.9 eV, 2.7 at 6.1 eV and 2.5 at 7.6 eV.", "The remaining notes are on the crystal's structure and ground state.", "Its volume ends 6% smaller than in the measured structure from which it began. The calculation leaves out thermal and zero-point expansion."]}, "run_times": {"this_property": ["HSE06 single point with band energies (58 atoms, 12 k-points, bands at 8 k-points): 24 s on 16 vCPUs (AMD EPYC).", "r²SCAN+rVV10 single point with independent-particle optics (58 atoms, 36 k-points, 211 bands, k·p interpolation between the k-points): 37 s on 16 vCPUs (AMD EPYC).", "r²SCAN+rVV10 single point with independent-particle optics (58 atoms, 36 k-points, 1 k-point for the optics, 85 empty bands): 33 s on 16 vCPUs (Intel Xeon).", "Together these used 25 vCPU-minutes."]}}